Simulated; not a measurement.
{"formula": "Ba3CeTh2P6", "space_group": "C2/m", "property": "effective masses", "method": {"name": "r²SCAN+rVV10 without spin–orbit coupling or phonons, as the bare bands' conductivity masses, averaged over each edge's carriers at 300 K", "program": "The DFT code and BoltzTraP2 26.3.1", "known_error": "We have no test on f bands, whose masses depend strongly on the functional."}, "notes": ["A carrier's mass is the harmonic mean over directions.", "The distance to the next band is the least at one k-point, among the states within 0.1 eV of the edge.", "Spin–orbit coupling splits a degenerate valence top, and can make the holes' density-of-states mass lighter.", "In reality an actinide's 5f bands are much changed by spin–orbit coupling and by correlation, which are left out, so the figures for any edge that is made of them are only a rough guide.", "Coordinates of k are in the reciprocal axes of the conventional cell.", "The remaining notes are on the crystal's structure and ground state.", "r²SCAN leaves the 4f electron of trivalent Ce at the Fermi level, which can make an insulator a metal. A partly filled 4f shell has several states in r²SCAN, and a calculation can end in one that is up to 0.1 eV per atom above the lowest."], "caution": "Some of these results are doubtful; see the notes after them.", "values": {"electron_mass_mₑ": 0.99, "electron_masses_by_direction_mₑ": {"at 4° from the normal to the ab plane": 0.95, "across that direction": 1.0}, "electron_density_of_states_mass_mₑ": 1.8, "effective_density_of_conduction_states_at_300_K_per_cm3": 6.1e+19, "conduction_bottom_at": "zone-boundary point k = (0.5, 0.5, −0.5)", "distance_to_the_next_conduction_band_eV": 0.04, "hole_mass_mₑ": 0.85, "hole_masses_by_direction_mₑ": {"at 2° from a": 0.75, "along b": 0.78, "at 2° from the normal to the ab plane": 1.1}, "hole_density_of_states_mass_mₑ": 1.7, "effective_density_of_valence_states_at_300_K_per_cm3": 5.5e+19, "valence_top_at": "Γ", "distance_to_the_next_valence_band_eV": 0.0}, "structure": {"cell": {"a": 7.454, "b": 12.909, "c": 7.744, "beta": 108.71}, "sites": [["Ba", "2a", 0, 0, 0], ["Ba", "4g", 0, 0.333, 0], ["Ce", "2d", 0, 0.5, 0.5], ["Th", "4h", 0, 0.1665, 0.5], ["P", "4i", 0.2399, 0, 0.7092], ["P", "8j", 0.2345, 0.335, 0.7089]], "relaxed_in": "r²SCAN+rVV10", "starting_structure": "a calculated one from the Alexandria database"}, "ground_state": {"method": "r²SCAN+rVV10", "program": "dft", "energy_above_hull_meV_per_atom": 13, "magnetic_order": "none"}, "notes_on_the_results": {"notes": ["Two bands meet at the valence top, to within 5 meV.", "The conduction band may be cerium's 4f, which r²SCAN misplaces.", "The remaining notes are on the crystal's structure and ground state.", "At its size, the gap in r²SCAN+rVV10 is typically 20 to 40% too narrow, by our tests, and can be under half the real one.", "Its Ce comes out tetravalent, with no moment, which is doubtful in a compound without N, O, F or Cl: in our tests Ce was trivalent in all 30 such compounds that had a gap and a measured structure, though most of their formulas ask for that. So the real crystal, if it exists, may have moments on Ce, and then a narrower gap or none, whatever the method's usual error."]}, "run_times": {"this_property": ["r²SCAN+rVV10 single point with band energies, 6 runs (12 atoms, 80 k-points): from 12 s (bands at 210 k-points) to 30 s (bands at 320 k-points) on 16 vCPUs, summing to 1.9 min.", "BoltzTraP2, band interpolation and Boltzmann transport (12 atoms, 14 bands, 763 irreducible k-points): 52 s on 4 vCPUs (AMD EPYC).", "Together these used 33 vCPU-minutes."]}}